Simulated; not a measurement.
{"formula": "Si3P4", "space_group": "P-43m", "property": "point defect", "of": {"defect": "O on P's site"}, "method": {"name": "r²SCAN supercell at one k-point, searched from several starting structures in PBEsol, corrected for its size, and set against HSE06's band edges", "program": "VASP 6.6.1, with our DFT code for the band edges and the permittivity, and pydefect 0.10.1 for the correction"}, "notes": ["Charges from +1 to −1 were calculated, in a supercell of 56 atoms whose images lie 10.2 Å apart. There, at one mean-value k-point, away from Γ, VASP relaxed twelve defect structures with PBEsol, and then, with r²SCAN, the best at each charge that the defect held. A relaxation stops, often at its first step in the second functional, once it is predicted to gain under 4 meV more in the first or 8 meV in the second, and that gain is counted. One that runs out of steps may have up to 50 meV left. The size correction (after Kumagai and Oba) uses a static permittivity of 13.1.", "O₂ is taken as no richer than at 1000 K and 1 bar, and all else is at 0 K."], "caution": "Some of these results are doubtful; see the notes after them.", "values": {"host_band_gap_eV": 1.02, "stable_charges": [1, 0, -1], "transition_levels": [{"charges": "+1/0", "above_valence_band_eV": 0.64, "below_conduction_band_eV": 0.38}, {"charges": "0/-1", "above_valence_band_eV": 0.95, "below_conduction_band_eV": 0.07}], "formation_energy_with_fermi_level_at_valence_band_top_eV": {"+1": 1.87, "0": 2.52, "-1": 3.47}, "formation_energy_with_fermi_level_in_mid_gap_eV": 2.38, "growth_for_these_energies": {"favours_the_defect": "most", "chemical_potentials_from_elements_at_0_K_eV": {"O": -4.41, "P": -0.11}, "in_equilibrium_with": ["the phases into which the crystal would decompose, in its place", "solid SiP₂ from the Materials Project", "solid SiO₂ from the Materials Project"]}, "unpaired_electrons": {"+1": 0, "0": 1, "-1": 0}, "capture_of_a_carrier": {"charge_before": 0, "captures": "hole", "zero_phonon_line_eV": 0.64, "relaxation_energy_eV": 0.24, "mean_phonon_energy_meV": 27, "huang_rhys_factor": 8.7, "classical_barrier_to_nonradiative_capture_eV": 0.17, "emission_peak_if_radiative_eV": 0.41, "emission_width_at_300_K_eV": 0.27}}, "structure": {"cell": {"a": 5.083}, "sites": [["Si", "3c", 0, 0.5, 0.5], ["P", "4e", 0.2274, 0.2274, 0.2274]], "relaxed_in": "r²SCAN", "starting_structure": "a calculated one from the Alexandria database"}, "ground_state": {"method": "r²SCAN", "program": "our DFT code", "energy_above_hull_meV_per_atom": 31, "magnetic_order": "none"}, "notes_on_the_results": {"notes": ["Aligned by the mean electrostatic potential, HSE06's valence-band top lies 0.31 eV below r²SCAN's, and its conduction-band bottom 0.08 eV above r²SCAN's, whose gap is 0.63 eV with the supercell's settings. Unless it is said below, a deep level stays put while those edges move, so its depth changes by that edge's shift.", "At a charge of +1, it has 2 Si at 1.69 Å, where P had 3 Si at 2.27 Å (of which 1 Si is now 3.24 Å away), and lies 0.8 Å off the site. At a charge of 0, with one unpaired electron and 44% of the atoms' spin on one Si, it has 2 Si at 1.68 Å, where P had 3 Si at 2.27 Å (of which 1 Si is now 3.60 Å away), and lies 0.8 Å off the site, and one Si atom has moved 0.9 Å away from the defect's site. At a charge of −1, it has 2 Si at 1.68 Å, where P had 3 Si at 2.27 Å (of which 1 Si is now 3.85 Å away), and lies 0.8 Å off the site, and one Si atom has moved 1.2 Å away from the defect's site.", "These energies put the crystal 31 meV per atom above its competing phases of other formulas, so it is taken as level with them, which narrows the chemical potentials' range or fixes them.", "At a charge of 0 the defect can capture a hole from the valence-band top, which frees 0.64 eV. The atoms then move, by 2.1 amu^½ Å in mass-weighted distance, and give 0.24 eV to phonons, so the emission peaks at 0.41 eV. By the forces that set off that motion, the phonons' mean energy is 27 meV, and so the Huang–Rhys factor is 8.7. That makes the band 0.19 eV wide at half its height in the cold, and 0.27 eV at 300 K. The two states' parabolas cross 0.17 eV up, which is the classical barrier to capture without light. Any error in HSE06's gap passes into these energies. Stiff modes rule the phonons' mean energy, so the Huang–Rhys factor is a lower bound. In our tests in GaN, this method's emission peaks were 0.15 to 0.9 eV too low.", "The level (0/−1) lies inside r²SCAN's own conduction band, and would leave the gap if it moved with that edge to HSE06's. The level (0/−1) lies so near the conduction-band bottom that the charge −1 may not be stable. Only the nearest neighbours are listed, so longer bonds may be left out.", "The remaining notes are on the crystal's structure and ground state.", "At its size, the gap in r²SCAN is typically 20 to 40% too narrow, by our tests, and can be under half the real one."], "on_the_method": {"known_error": "Twenty donors' levels were 0.15 eV from measured ones on average, but the seven deeper than 0.1 eV were 0.4 off and the worst 1.4; formation energies were 0.5 eV off for Schottky and Frenkel pairs, nearly all in halides, and a like calculation of neutral oxygen vacancies was 0.8 eV off."}}, "run_times": {"this_property": ["Our DFT code, r²SCAN single point (7 atoms, 5×5×5 k-mesh): 3 s on 4 vCPUs (Intel Xeon 6975P-C).", "Our DFT code, HSE06 single point with band energies (7 atoms, 108 k-points, bands at 2 k-points): 15 s on 16 vCPUs (AMD EPYC).", "Our DFT code, r²SCAN single point with band energies (7 atoms, 128 k-points, bands at 4 k-points): 4 s on 4 vCPUs (AMD EPYC).", "Our DFT code, r²SCAN DFPT Γ-point phonons, permittivity and Born charges with their ground state (7 atoms, 500 k-points, 14×14×14 k-mesh for the density and further k-points of its own for the field's response): 45 s on 16 vCPUs (AMD EPYC).", "pydefect, finite-size charge corrections, 12 runs: 2 to 3 s each on 4 vCPUs, summing to 26 s.", "Its runs, timed or not, include those on the perfect crystal, and any on an element, but not those behind its hull of competing phases."]}}